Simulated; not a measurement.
{"formula": "K3AlP2", "space_group": "P-1", "property": "point defect", "of": {"defect": "C on P's site", "site": ["P", "2i", 0.2805, 0.7803, 0.8576]}, "method": {"name": "r²SCAN+rVV10 supercell at one k-point, searched from several starting structures in PBEsol, corrected for its size, and set against HSE06's band edges", "program": "VASP 6.6.1, with our DFT code for the band edges and the permittivity, and pydefect 0.10.1 for the correction", "known_error": "Twenty-four acceptors' levels were 0.26 eV from measured ones on average, and mostly too deep; formation energies were 0.5 eV off for Schottky and Frenkel pairs, nearly all in halides, and a like calculation of neutral oxygen vacancies was 0.8 eV off."}, "caution": "Some of these results are doubtful; see the notes after them.", "values": {"host_band_gap_eV": 1.41, "stable_charges": null, "transition_levels": [{"charges": "+2/+1", "above_valence_band_eV": null, "below_conduction_band_eV": null}, {"charges": "+1/0", "above_valence_band_eV": null, "below_conduction_band_eV": null}, {"charges": "0/-1", "above_valence_band_eV": 1.38, "below_conduction_band_eV": 0.03}], "formation_energy_with_fermi_level_at_valence_band_top_eV": {"+3": 1.63, "+2": 1.35, "+1": null, "0": 2.53, "-1": 3.91}, "formation_energy_with_fermi_level_in_mid_gap_eV": null, "growth_for_these_energies": {"favours_the_defect": "most", "chemical_potentials_from_elements_at_0_K_eV": {"C": -0.05, "P": -1.73}, "in_equilibrium_with": ["elemental K", "solid Al₄C₃ from the Materials Project", "solid KC₈ from the Materials Project"]}, "unpaired_electrons": {"+2": 1, "+1": 0, "0": 1, "-1": 0}}, "structure": {"cell": {"a": 8.789, "b": 11.744, "c": 15.141, "alpha": 72.58, "beta": 73.25, "gamma": 71.86}, "sites": [["K", "2i", 0.0134, 0.3792, 0.0851], ["K", "2i", 0.0092, 0.425, 0.6597], ["K", "2i", 0.0367, 0.0813, 0.2432], ["K", "2i", 0.1552, 0.0842, 0.807], ["K", "2i", 0.1785, 0.9197, 0.4719], ["K", "2i", 0.2809, 0.2485, 0.8818], ["K", "2i", 0.31, 0.7624, 0.1821], ["K", "2i", 0.3222, 0.398, 0.194], ["K", "2i", 0.326, 0.6217, 0.482], ["K", "2i", 0.3371, 0.573, 0.7448], ["K", "2i", 0.4642, 0.9004, 0.6504], ["K", "2i", 0.4796, 0.1075, 0.0874], ["Al", "2i", 0.0927, 0.8574, 0.9912], ["Al", "2i", 0.1399, 0.2669, 0.4462], ["Al", "2i", 0.3434, 0.6114, 0.9904], ["Al", "2i", 0.3491, 0.2213, 0.5748], ["P", "2i", 0.0126, 0.7072, 0.6568], ["P", "2i", 0.0911, 0.6615, 0.1056], ["P", "2i", 0.1363, 0.1286, 0.5918], ["P", "2i", 0.1722, 0.0128, 0.0377], ["P", "2i", 0.2805, 0.7803, 0.8576], ["P", "2i", 0.3422, 0.3688, 0.4307], ["P", "2i", 0.406, 0.4092, 0.9604], ["P", "2i", 0.4954, 0.828, 0.318]], "relaxed_in": "r²SCAN+rVV10", "starting_structure": "a measured one from the Crystallography Open Database"}, "ground_state": {"method": "r²SCAN+rVV10", "program": "our DFT code", "energy_above_hull_meV_per_atom": 0, "magnetic_order": "none"}, "notes_on_the_results": {"notes": ["Charges from +3 to −1 were calculated, in a supercell of 96 atoms whose images lie 12.3 Å apart. There, at one mean-value k-point, away from Γ, VASP relaxed 21 defect structures with PBEsol, and then, with r²SCAN+rVV10, the best at each charge that the defect held. A relaxation stops, often at its first step in the second functional, once it is predicted to gain under 4 meV more in the first or 8 meV in the second, and that gain is counted. One that runs out of steps may have up to 50 meV left. The size correction (after Kumagai and Oba) uses a static permittivity of 8.7 to 13.0 by axis. Of three sites it is on the one that is lowest at a charge of −1, by 0.20 and 0.20 eV in PBEsol. Its other charges were started only there, and on another site its levels may differ. Of the eight sites that P has, only three were calculated.", "Aligned by the mean electrostatic potential, HSE06's valence-band top lies 0.29 eV below r²SCAN+rVV10's, and its conduction-band bottom 0.11 eV above r²SCAN+rVV10's, whose gap is 1.01 eV with the supercell's settings. Unless it is said below, a deep level stays put while those edges move, so its depth changes by that edge's shift.", "At a charge of −1, it has 2 Al at 1.99 Å and 6 K at 3.00 to 3.33 Å, where P had 2 Al at 2.42 Å and 6 K at 3.21 to 3.42 Å, and lies 0.3 Å off the site. At a charge of 0, with one unpaired electron and 66% of the atoms' spin on one C, it has 2 Al at 2.03 Å and 6 K at 2.99 to 3.48 Å, where P had 2 Al at 2.42 Å and 6 K at 3.21 to 3.42 Å, and lies 0.3 Å off the site. At a charge of +2, with one unpaired electron and 56% of the atoms' spin on one C, it has 1 P at 1.91 Å, 2 Al at 1.92 Å and 1 K at 3.04 Å, where P had 2 Al at 2.42 Å and 6 K at 3.21 to 3.42 Å (of which 5 K are now 3.45 to 4.79 Å away), and lies 1.5 Å off the site, and one K atom has moved 0.9 Å away from the defect's site.", "At a charge of +1 it or the atoms near it can rearrange, but the best such structure that was found misses being stable by 0.15 eV where it comes nearest: it has 2 Al at 1.93 Å, 1 P at 2.17 Å and 3 K at 2.92 to 3.31 Å, where P had 2 Al at 2.42 Å and 6 K at 3.21 to 3.42 Å (of which 3 K are now 3.93 to 4.71 Å away), and lies 1.2 Å off the site, and one K atom has moved 1.0 Å away from the defect's site.", "The closed shell at a charge of +1 came out unstable beside a stable open one, from whose structure it wasn't started. So a lower form or spin of it may have been missed, and its energy and levels aren't settled. That charge may be the lowest in mid-gap, so the energy there isn't settled.", "These numbers aren't settled, and are only for information. The charges that came out stable are +2, 0 and −1. With the Fermi level at the valence-band top, the formation energy came out at 2.09 eV at a charge of +1. Counted from the valence-band top, the runs put the level (+2/0) at 0.59 eV. In mid-gap the formation energy came out at 2.53 eV.", "The level (0/−1) lies inside r²SCAN's own conduction band, and would leave the gap if it moved with that edge to HSE06's. The level (0/−1) lies so near the conduction-band bottom that the charge −1 may not be stable. Only the nearest neighbours are listed, so longer bonds may be left out.", "The remaining notes are on the crystal's structure and ground state.", "An estimate puts this formula's other structure higher. It rests on a stored DFT result in our DFT code's r²SCAN, shifted by a fit to the scale of our DFT code's r²SCAN+rVV10. Only the shift depends on a structure that a learned potential relaxed.", "At its size, the gap in r²SCAN+rVV10 is typically 20 to 40% too narrow, by our tests, and can be under half the real one."]}, "run_times": {"this_property": ["Our DFT code, r²SCAN single point, 2 runs (48 atoms): 13 s (8 k-points) and 27 s (32 k-points) on 16 vCPUs (AMD EPYC).", "Our DFT code, r²SCAN single point with band energies, 3 runs (48 atoms): from 16 s (8 k-points, bands at 7 k-points) to 35 s (8 k-points, bands at 40 k-points) on 16 vCPUs, summing to 72 s.", "Our DFT code, HSE06 single point (48 atoms, 4 k-points): 3.8 min on 32 vCPUs (Intel Xeon).", "Our DFT code, r²SCAN DFPT Γ-point phonons, permittivity and Born charges with their ground state (48 atoms, 18 k-points, further k-points of its own for the field's response): 13 min on 16 vCPUs (Intel Xeon).", "pydefect, finite-size charge corrections, 28 runs: 2 to 5 s each on 4 vCPUs, summing to 70 s.", "Its runs, timed or not, include those on the perfect crystal, and any on an element, but not those behind its hull of competing phases."]}}